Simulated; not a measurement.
{"formula": "RbCoVSe3", "space_group": "P2_1/m", "property": "magnetic ground state among collinear orders", "method": {"name": "r²SCAN", "program": "dft", "known_error": "On insulators without a U in our tests, it told rightly whether a magnet has a net moment or is an antiferromagnet in 124 of 135, missed measured ordered moments by 0.4 μB on average, and gave an order to 9 of 22 that really have none. Its competing phases and elements may have used any of our builds. Put on one zero, their energies agreed within 0.13 meV per atom in nine of ten, but about one magnetic run in fifty ended in another state."}, "notes": ["The moments are spins alone, and a site's is that within a sphere whose radius is about 0.4 of its atom's shortest bond.", "A label such as Se1 counts that element's sites, in the structure's order.", "r²SCAN's large moments can open a gap in a chalcogenide or pnictide of Fe, Co or Ni that is really a metal, as FeSe is, though a real gap may also be over twice as wide."], "caution": "Some of these results are doubtful; see the notes after them.", "structure": {"cell": {"a": 8.806, "b": 3.786, "c": 9.985, "beta": 117.73}, "sites": [["Rb", "2e", 0.0104, 0.25, 0.2507], ["Co", "2e", 0.5348, 0.25, 0.6126], ["V", "2e", 0.4716, 0.25, 0.1603], ["Se", "2e", 0.3455, 0.25, 0.8663], ["Se", "2e", 0.6614, 0.25, 0.4434], ["Se", "2e", 0.7399, 0.25, 0.8647]], "relaxed_in": "r²SCAN", "starting_structure": "a calculated one from the Alexandria database"}, "values": {"magnetic_order": "antiferromagnetic", "kind_of_order_is_decided_in_this_method": true, "net_moment_μB_per_formula_unit": 0.0, "site_moments_μB": {"Co": [2.04, -2.04], "V": [1.77, -1.77], "Se1": [0.1, -0.1], "Se2": [0.06, -0.06], "Se3": [0.11, -0.11]}, "list_of_orders": [{"order": "the ground state's order (spins opposed in all of the Co–Co pairs at 2.78 Å, all of the Co–V pairs at 2.98 Å, none of the V–V pairs at 3.95 Å and all of the Co–V pairs at 7.48 Å)", "energy_meV_per_magnetic_atom": -141}, {"order": "spins opposed in all of the Co–Co pairs at 2.78 Å, all of the Co–V pairs at 2.98 Å, none of the V–V pairs at 3.95 Å and none of the Co–V pairs at 7.48 Å", "energy_meV_per_magnetic_atom": -141}, {"order": "spins opposed in all of the Co–Co pairs at 2.78 Å, all of the Co–V pairs at 2.98 Å, all of the V–V pairs at 3.95 Å and none of the Co–V pairs at 7.48 Å", "energy_meV_per_magnetic_atom": -130}, {"order": "Co opposed to V (spins opposed in none of the Co–Co pairs at 2.78 Å, all of the Co–V pairs at 2.98 Å, none of the V–V pairs at 3.95 Å and all of the Co–V pairs at 7.48 Å)", "energy_meV_per_magnetic_atom": -106}, {"order": "parallel spins", "energy_meV_per_magnetic_atom": 0}]}, "ground_state": {"method": "r²SCAN", "program": "dft", "energy_above_hull_meV_per_atom": 17}, "notes_on_the_results": {"notes": ["By their coarse meshes of k-points, the list's energies can be several meV off.", "Spins are opposed in all of the Co–Co pairs at 2.78 Å and in all of the Co–V pairs at 2.98 Å.", "This is the lowest state found from 36 collinear starts. The list's distances and energies, per Co or V atom, are from rougher runs with fewer k-points, on one structure close to the final one. With the two compared states relaxed and with the full k-points, this state lies 81 meV per Co or V atom below parallel spins. The list leaves out further states, from −59 up. In the list, the states at −106 and 0 are metals."]}}